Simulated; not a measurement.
{"formula": "KSr2SbBr8", "space_group": "P2/m", "property": "band gap", "method": {"name": "HSE06, without phonons or spin–orbit coupling, but for the values that name the coupling", "program": "dft", "known_error": "In our tests on 31 oxides and halides of Zn, Cd, Ga, In, Ge, Sn or Sb, HSE06's gap was nearly always narrower than the measured one, by 0.55 eV on average."}, "notes": ["The change that spin–orbit coupling makes to the gap is from HSE06 made self-consistent with it.", "Coordinates of k are in the reciprocal axes of the conventional cell."], "structure": {"cell": {"a": 6.751, "b": 9.226, "c": 6.986, "beta": 90.24}, "sites": [["K", "1a", 0, 0, 0], ["Sr", "2l", 0.5, 0.249, 0.5], ["Sb", "1b", 0, 0.5, 0], ["Br", "2m", 0.2538, 0, 0.3701], ["Br", "2n", 0.2356, 0.5, 0.3419], ["Br", "4o", 0.2458, 0.2814, 0.8584]], "relaxed_in": "r²SCAN+rVV10", "starting_structure": "a calculated one from the Alexandria database"}, "values": {"band_gap_eV": 3.27, "gap_type": "direct", "valence_top_at": "zone-boundary point k = (0.5, 0.5, 0)", "conduction_bottom_at": "zone-boundary point k = (0.5, 0.5, 0)", "least_direct_gap_eV": 3.27, "band_gap_with_spin_orbit_eV": 3.15, "least_direct_gap_with_spin_orbit_eV": 3.15}, "ground_state": {"method": "r²SCAN+rVV10", "program": "dft", "energy_above_hull_meV_per_atom": 76, "band_gap_eV": 2.79, "band_gap_with_spin_orbit_eV": 2.68, "magnetic_order": "none"}, "run_times": {"this_property": ["HSE06 single point with band energies, 2 runs (12 atoms): 6 s (8 k-points, bands at 1 k-point) and 11 s (24 k-points, bands at 6 k-points) on 16 vCPUs (AMD EPYC).", "HSE06+SOC single point with band energies (12 atoms, 8 k-points, bands at 1 k-point): 26 s on 16 vCPUs (AMD EPYC).", "Together these used 11 vCPU-minutes."]}}